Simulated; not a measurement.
{"formula": "Ca3Cu2Au4", "space_group": "C2/m", "property": "Mössbauer parameters", "of": {"nucleus": "197Au"}, "method": {"name": "r²SCAN", "program": "dft", "known_error": "Those of linear gold(I) were 11 to 38% too small, and those of square-planar gold(III) up to 1.9 mm/s off, most of all where the measured one is near zero."}, "notes": ["Spin–orbit coupling is left out, which can move the gradients at and beside Au. In our tests it moved some heavy elements' by next to nothing, and Bi's in Bi₂Se₃ by over half.", "The line was fitted to shifts from −1.47 to +2.45 mm/s, so one outside that range may be further off."], "structure": {"cell": {"a": 10.47, "b": 4.563, "c": 8.572, "beta": 111.32}, "sites": [["Ca", "2a", 0, 0, 0], ["Ca", "4i", 0.3581, 0, 0.3128], ["Cu", "4i", 0.3375, 0, 0.6633], ["Au", "4i", 0.0883, 0, 0.4069], ["Au", "4i", 0.2824, 0, 0.928]], "relaxed_in": "r²SCAN", "starting_structure": "a calculated one from the Alexandria database"}, "values": {"sites": {"Au1": {"isomer_shift_mm_per_s": null, "quadrupole_splitting_mm_per_s": 1.42, "Vzz_1e21_V_per_m2": 13.3, "asymmetry": 0.19, "Vzz_axis": "at 88° to its shortest bond (to Cu)"}, "Au2": {"isomer_shift_mm_per_s": null, "quadrupole_splitting_mm_per_s": 2.85, "Vzz_1e21_V_per_m2": 26.7, "asymmetry": 0.19, "Vzz_axis": "at 81° to its shortest bond (to Cu)"}}}, "ground_state": {"method": "r²SCAN", "program": "dft", "energy_above_hull_meV_per_atom": 45, "magnetic_order": "none"}, "notes_on_the_results": {"notes": ["The parameters are for atoms at rest. Velocities are for the γ ray of 77.3 keV. The splitting has the sign of eQVzz, for the ground level's tabulated quadrupole moment Q of +547 mb (Stone, IAEA, INDC(NDS)-0833, 2021). A site's number counts its element's sites in the structure's order.", "At Au1 the isomer shift comes out as +5.25 mm/s.", "At Au2 the isomer shift comes out as +6.02 mm/s.", "By Löwdin's projections in the DFT code, Au1's d orbitals hold 9.74 electrons, and dxy + dx²−y² − (dxz + dyz)/2 − dz² is −0.02, with z along the axis of Vzz; Au2's d orbitals hold 9.73 electrons, and dxy + dx²−y² − (dxz + dyz)/2 − dz² is −0.02, with z along the axis of Vzz. These counts move charge from anions to cations, so they compare only between sites with like neighbours, and to about 0.03 electron. A positive imbalance makes Vzz more positive, but uneven p orbitals, which aren't counted, often outweigh it.", "The isomer shift is against a source in Pt, from the density at the nucleus by a straight line that is fitted to the measured shifts of 12 sites. It misses those by nearly a fifth of their range, so the shift isn't given as a value."]}, "run_times": {"this_property": ["r²SCAN single point with electric field gradients (9 atoms, 2,268 k-points): 78 s on 16 vCPUs (Intel Xeon).", "r²SCAN single point with electric field gradients on a coarser k-mesh as a check (9 atoms, 980 k-points): 3.6 min on 4 vCPUs (Intel Xeon).", "r²SCAN single point (9 atoms, 480 k-points): 22 s on 16 vCPUs (AMD EPYC).", "Together these used 41 vCPU-minutes."]}}